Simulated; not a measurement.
{"formula": "RbOsO3", "space_group": "P6_3/mmc", "property": "orbital make-up of the electronic states", "method": {"name": "r²SCAN, with Löwdin's projections of the states", "program": "our DFT code", "known_error": "In our tests on 61 crystals, our DFT code and VASP agreed within 0.05 eV on a centre and 1 point on a share nine times in ten, but another choice of orbitals often changes a share by 10 to 60% of itself, and typically moves a centre by 0.1 eV, or by 0.3 for an early metal's d and 0.7 for a metal's p."}, "notes": ["Our DFT code projects the states on free atoms' orbitals, made orthogonal by Löwdin's method, and our own script averages over energy, so counts and shares are approximate.", "A shell's centre is the mean energy of the middle 80% of its filled states, over all its element's atoms, and its marks are the means around their 10% and 90% points. Its count includes its share of the bonds, so a formally empty shell has one too.", "What a shell has below the lowest energy that is counted, as in the 2s bands of N, O and F, is left out, so its count can be short.", "Energies are from the valence-band top, and states are counted down to −12 eV, or −17 for Rb 4p. A shell may have gaps between its marks, so its centre is a mean and needn't be a level. Weight in a distant band can pull a mark far out, and the centre too.", "The shares of the highest filled and the lowest empty state are means over any states that are degenerate with them. Those within 0.3 eV can differ, since a flatter band nearby can outweigh that state.", "The rest of the states lies in shells that aren't named, such as most elements' outer s, or in no orbital, as between the atoms. Most metals' empty p shells aren't projected on, so their neighbours' counts and shares take in part of that weight.", "These states are calculated without spin–orbit coupling, which would split Os 5d and Rb 4p.", "The remaining notes are on the crystal's structure and ground state.", "With spin–orbit coupling a gap in r²SCAN is usually too narrow, so it needn't be nearer the real one than the gap without.", "The magnetic orders were compared without spin–orbit coupling, which is strong on Os, and can change which is lowest.", "r²SCAN can choose the wrong magnetic order, or give one to a crystal that really has none."], "caution": "The crystal's structure or ground state is in some doubt; see the notes after the results.", "values": {"filled_shells": {"Rb 4p": {"electrons_per_atom": 6.0, "centre_eV": -9.99, "lower_mark_eV": -10.1, "upper_mark_eV": -9.8}, "Os 5d": {"electrons_per_atom": 5.4, "centre_eV": -4.3, "lower_mark_eV": -7.1, "upper_mark_eV": -0.4}, "O 2p": {"electrons_per_atom": 4.9, "centre_eV": -3.76, "lower_mark_eV": -6.4, "upper_mark_eV": -1.5}}, "shares_within_0.3_eV_of_the_valence_band_top_percent": {"Os 5d": 51, "O 2p": 46, "the rest": 3}, "shares_within_0.3_eV_of_the_conduction_band_bottom_percent": {"Os 5d": 62, "O 2p": 35, "the rest": 3}, "shares_of_the_highest_filled_state_percent": {"O 2p": 51, "Os 5d": 47, "the rest": 2}, "shares_of_the_lowest_empty_state_percent": {"Os 5d": 57, "O 2p": 40, "the rest": 3}}, "structure": {"cell": {"a": 6.118, "c": 5.154}, "sites": [["Rb", "2c", "1/3", "2/3", 0.25], ["Os", "2a", 0, 0, 0], ["O", "6h", 0.8596, 0.7192, 0.25]], "relaxed_in": "r²SCAN", "starting_structure": "a calculated one from the Alexandria database"}, "ground_state": {"method": "r²SCAN", "program": "our DFT code", "energy_above_hull_meV_per_atom": 28, "magnetic_order": "antiferromagnetic"}, "notes_on_the_results": {"notes": ["The highest energy at which Rb 4p holds most of the states is −9.85 eV, and the next band begins 1.45 eV above that.", "The remaining notes are on the crystal's structure and ground state.", "Without a U, the gap in r²SCAN of a compound with moments on an open d shell can be several times too narrow."]}, "run_times": {"this_property": ["Our DFT code, r²SCAN single point with density of states (20 atoms, 90 k-points, 594-point k-mesh for the density of states, spin-polarised): 1.7 min on 16 vCPUs (Intel Xeon)."]}}